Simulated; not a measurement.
{"formula": "Ba3Ag2S4", "space_group": "C2/m", "property": "band gap under pressure", "method": {"name": "r²SCAN+rVV10, from cells of slightly less and more volume with the shape and atoms relaxed, at 0 K", "program": "dft", "known_error": "In our tests of r²SCAN on nine mostly stiff crystals without moments, the gap's dE/d ln V was on average 1.0 eV from the measured one and its dE/dP 7 meV per GPa, though a soft crystal's error per GPa can be many times that."}, "notes": ["The remaining notes are on the crystal's structure and ground state.", "r²SCAN+rVV10 puts Cu's and Ag's filled d levels too high, so such a compound's gap is typically 0.6 to 1.1 eV too narrow, and can close."], "values": {"gap_slope_with_pressure_meV_per_GPa": 54.7, "gap_slope_with_log_volume_eV": -2.79, "least_direct_gap_slope_with_log_volume_eV": -2.73, "hydrostatic_bulk_modulus_GPa": 50.9}, "structure": {"cell": {"a": 14.461, "b": 4.246, "c": 9.272, "beta": 124.04}, "sites": [["Ag", "4i", 0.3161, 0, 0.625], ["Ba", "2a", 0, 0, 0], ["Ba", "4i", 0.3662, 0, 0.278], ["S", "4i", 0.0833, 0, 0.4015], ["S", "4i", 0.32, 0, 0.9065]], "relaxed_in": "r²SCAN+rVV10", "starting_structure": "a calculated one from the Alexandria database"}, "ground_state": {"method": "r²SCAN+rVV10", "program": "dft", "energy_above_hull_meV_per_atom": 10, "band_gap_eV": 2.1, "magnetic_order": "none"}, "notes_on_the_results": {"notes": ["With 2% less and more volume (steps of 0.02 in ln V), and the shape and atoms relaxed, the pressure changes by +1.07 and −0.97 GPa, which is a bulk modulus of 50.9 GPa. Each 1% of volume changes a by 0.38%, b by 0.31% and c by 0.31%, and the angles too.", "The r²SCAN+rVV10 gap changes by +53 meV when squeezed and by −58 meV when stretched, so dE/d ln V is −2.79 eV and dE/dP is 54.7 meV per GPa.", "The least direct gap changes by +53 meV when squeezed and by −56 meV when stretched, so its dE/d ln V is −2.73 eV and its dE/dP is 53.5 meV per GPa."]}, "run_times": {"this_property": ["r²SCAN+rVV10 relaxation in a fixed cell, 7 runs (9 atoms, 189 k-points): from 9 s (1 step) to 17 s (4 steps) on 16 vCPUs (AMD EPYC), summing to 97 s.", "r²SCAN+rVV10 single point with band energies, 3 runs (9 atoms, 48 k-points): from 13 s (bands at 38 k-points) to 14 s (bands at 39 k-points) on 4 vCPUs (AMD EPYC), summing to 41 s.", "Together these used 29 vCPU-minutes."]}}